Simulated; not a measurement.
{"formula": "Mg7Rh2Sn2", "space_group": "Immm", "property": "plasma frequency and Fermi velocity", "method": {"name": "r²SCAN", "program": "The DFT code and BoltzTraP2 26.3.1", "known_error": "In our tests on 28 metals, its plasma frequencies missed the measured ones by 13% in the median and were mostly too high, most of all in the magnets Fe and FeSn, at 1.7 and 2.6 times the measured."}, "notes": ["BoltzTraP2 interpolated the bands from 192 irreducible k-points. The sums over the Fermi surface are at 300 K, without spin–orbit coupling. The plasma frequency is Drude's, unscreened. All electrons are taken to have one mean free path λ, which isn't calculated. Correlations that make electrons heavier are left out."], "structure": {"cell": {"a": 4.546, "b": 8.87, "c": 10.655}, "sites": [["Mg", "2a", 0, 0, 0], ["Mg", "4j", 0.5, 0, 0.1517], ["Mg", "8l", 0, 0.2732, 0.1423], ["Rh", "4h", 0, 0.2548, 0.5], ["Sn", "4i", 0, 0, 0.3486]], "relaxed_in": "r²SCAN", "starting_structure": "a calculated one from the Alexandria database"}, "values": {"plasma_frequency_eV": 4.89, "rms_fermi_velocity_1e5_m_per_s": 7.47, "resistivity_times_mean_free_path_1e-16_ohm_m2": 16.2, "lowest_plasma_frequency_eV": 4.44, "highest_plasma_frequency_eV": 5.25, "resistivity_times_mean_free_path_along_best_axis_1e-16_ohm_m2": 13.9, "resistivity_times_mean_free_path_along_worst_axis_1e-16_ohm_m2": 19.9}, "ground_state": {"method": "r²SCAN", "program": "dft", "energy_above_hull_meV_per_atom": 68, "magnetic_order": "none"}, "notes_on_the_results": {"notes": ["The plasma frequency is 5.25 eV along a, 4.94 along b and 4.44 along c, with a root mean square of 4.89. On their own k-mesh, these sums have 0.32 states per eV and atom at the Fermi level.", "The resistivity times λ is 13.9 × 10⁻¹⁶ Ω m² along a, 15.8 along b and 19.9 along c, with a harmonic mean of 16.2."]}, "run_times": {"this_property": ["r²SCAN single point with band energies, 3 runs (11 atoms, 288 k-points): from 8 s (bands at 71 k-points) to 19 s (bands at 320 k-points) on 16 vCPUs (AMD EPYC), summing to 41 s.", "BoltzTraP2, band interpolation and Boltzmann transport, 2 runs (11 atoms, 5 bands): 9 s (192 irreducible k-points) and 10 s (71 irreducible k-points) on 4 vCPUs (AMD EPYC).", "Together these used 12 vCPU-minutes."]}}